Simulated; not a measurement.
{"formula": "Y2Fe14B", "space_group": "P4_2/mnm", "property": "sound speeds, the Debye temperature, and rough estimates of the thermal conductivity", "method": {"name": "Christoffel's equation for sound, starting from the crystal as relaxed in PBE+D3", "program": "dft", "run_in": "PBE+D3", "by_quantity": ["Debye temperature, longitudinal speed of sound, transverse speed of sound: PBE+D3, from the elastic constants"], "in_general": "The elastic constants, from strained cells in the ground state's own method, give the speeds and the Debye temperature. Cahill's model gives the conductivity of a glass, and Slack's formula a rough one for the crystal, with no scattering calculated and the anharmonicity guessed from Poisson's ratio. In our test on 51 measured crystals, with r²SCAN's elastic constants, Slack's was typically off by a factor of 2.6, either way. The ground state's own program gives the stresses. Our own scripts fit the elastic constants to them, and apply the published formulas."}, "values": {"longitudinal_sound_speed_of_a_polycrystal_in_km/s": 5.54, "shear_sound_speed_of_a_polycrystal_in_km/s": 3.15, "Debye_mean_of_the_sound_speeds_in_km/s": 3.5, "highest_sound_speed_in_any_direction_in_km/s": 5.73, "lowest_sound_speed_in_any_direction_in_km/s": 2.92, "acoustic_impedance_of_a_polycrystal_in_MRayl": 40.8, "Debye_temperature_from_the_elastic_constants_in_K": 445, "least_lattice_thermal_conductivity_at_300_K_by_Cahill's_model_in_W/(m_K)": 1.05, "lattice_thermal_conductivity_at_300_K_by_Slack's_formula_in_W/(m_K)": null}, "structure": {"cell": {"a": 8.625, "c": 11.779}, "sites": [["Y", "4f", 0.1428, 0.1428, 0], ["Y", "4g", 0.2672, 0.7328, 0], ["Fe", "4c", 0, 0.5, 0], ["Fe", "4e", 0, 0, 0.3841], ["Fe", "8j", 0.1828, 0.1828, 0.2539], ["Fe", "8j", 0.4028, 0.4028, 0.2997], ["Fe", "16k", 0.0377, 0.6416, 0.1743], ["Fe", "16k", 0.0662, 0.724, 0.3737], ["B", "4f", 0.3751, 0.3751, 0]], "relaxed_in": "PBE+D3", "starting_structure": "a measured one from the Crystallography Open Database"}, "notes_on_the_results": {"notes": ["Sound, from the elastic constants by the DFT code's PBE+D3: in a polycrystal 5.54 km/s lengthwise and 3.15 in shear, from a bulk modulus of 128 GPa, a shear modulus of 73.2 GPa and a density of 7.36 g/cm³. Its acoustic impedance is 40.8 MRayl.", "The three waves' speeds in km/s are 5.55, 3.18 and 2.92 along a; 5.73, 3.18 and 3.18 along c. Over all directions they range from 2.92 to 5.73.", "Debye temperature: 445 K, from a mean speed of 3.50 km/s, which is over the single crystal's directions and weights the slowest waves most.", "Cahill's model gives 1.05 W/(m K) at 300 K for the conductivity that its lattice would have as a glass, which is roughly the least that it could have.", "In PBE+D3 it is a metal, whose electrons carry and scatter heat, so Slack's estimate is left out."]}, "run_times": {"this_calculation": ["PBE+D3 relaxation in a fixed cell for the elastic constants, 4 runs (68 atoms, 144 k-points, spin-polarised): from 35 min to 1.7 h (both of those: 7 steps) on 32 vCPUs, summing to 4.7 h.", "PBE+D3 relaxation in a fixed cell for the elastic constants (68 atoms, 144 k-points, spin-polarised, 5 steps): 33 min on 16 vCPUs (AMD EPYC).", "Together these used 160 vCPU-hours."]}}